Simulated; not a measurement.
{"material": "amorphous Si₅₂Al₄₈ oxynitride with 18% N", "family": "silicate glasses and oxynitrides", "design": {"base": "Si", "second": "Al", "second_percent": 48, "third": null, "third_percent": 0, "fourth": null, "fourth_percent": 0, "nitrogen": 18}, "nominal_atomic_percent": {"Al": 18.36, "N": 11.12, "O": 50.64, "Si": 19.89}, "method": "One cell of this glass, which learned potentials quenched from the melt and DFT then relaxed. One cell's values scatter about the glass's. Springs kept the hot anions from pairing. So fast a quench leaves more disorder than a real glass has, and the composition may really crystallise or unmix. VASP then calculated the cells in r²SCAN+rVV10 at one k-point, without spin. A cell counts as relaxed if no force is over 0.15 eV/Å. A learned potential proposes how the ions follow a strain or a field, and directions in which it slides are pinned. That can leave one cell's modulus a fifth too high. The moduli are Voigt's averages, an upper bound. Neighbours are counted within 1.32 times the cation's usual distance to its three nearest anions, and their means are over the cations. The mean bond length averages each kind of bond's median. The formation energy is from the elements' crystals and molecules, whose runs had their own cutoff and k-meshes, with no correction. The electrons' responses are plain r²SCAN's. The spectrum is of independent electrons on a finer mesh, with the empty bands raised by HSE06's shift. Tauc's line is fitted where α is 30,000 to 200,000 per cm, and no gap is given where it ends well below the cells' lowest transitions. The index is at 633 nm, from ε∞ in a finite field, with that spectrum's dispersion.", "check_against_measurements": {"summary": "Against measurements on dense films and bulk glasses of oxides and oxynitrides, this method's mean error, and its root-mean-square error in a change, were: density 1% low and 5% (45 cases); Young's modulus 18% low and 21% (29 cases); index 1% high and 3% (34 cases); dielectric constant κ 3% low and 37% (76 cases); Tauc gap 13% low and 23% (31 cases, and 1 with no value). Over amorphous materials of all sorts, they were 1% high and 2% for 50 bond lengths, and 1% high and 13% for 53 coordination numbers. No formation energy or thermal conductivity was compared.", "properties": {"density": {"bar": "met", "least_change_taken_as_resolved": "12%"}, "Young's modulus": {"bar": "missed, with an error in a change of 21% (23% among films), against a bar of 11% and 64% for predicting no change", "least_change_taken_as_resolved": "26%"}, "refractive index": {"bar": "missed, with an error in a change of 4.1% among films, against a bar of 3.5% and 19% for predicting no change", "least_change_taken_as_resolved": "7%"}, "dielectric constant κ": {"bar": "missed, with an error in a change of 37% (45% among films), against a bar of 15% and 90% for predicting no change", "least_change_taken_as_resolved": "57%"}, "Tauc gap": {"bar": "missed, with an error in a change of 23%, against a bar of 9% and 39% for predicting no change", "least_change_taken_as_resolved": "26%"}, "mean bond length": {"bar": "missed, with an error in a change of 2.7% among films, against a bar of 2% and 22% for predicting no change", "least_change_taken_as_resolved": "4%"}, "mean coordination number": {"bar": "missed, with an error in a change of 13% (15% among films), against a bar of 10% and 69% for predicting no change", "least_change_taken_as_resolved": "17%"}}}, "atoms_in_the_cell": {"Al": 17, "N": 11, "O": 49, "Si": 20}, "density_g_per_cm3": 2.664, "youngs_modulus_gpa": 115.089, "mean_coordination": 4.108, "mean_bond_length_angstrom": 1.726, "formation_energy_ev_per_atom": -2.638, "static_dielectric_constant": 6.312, "refractive_index": 1.638, "tauc_gap_ev": 5.816, "bulk_modulus_gpa": 76.885, "shear_modulus_gpa": 46.017, "electronic_dielectric_constant": 2.641, "hse06_gap_between_levels_at_gamma_ev": 5.064, "failures": [], "structure_from_the_learned_potential": {"cubic_cell_side_angstrom": 10.693, "positions_angstrom": {"Al": [[7.914, 7.387, 0.114], [3.771, 5.676, 8.981], [3.759, 0.739, 4.938], [5.182, 5.494, 0.763], [9.88, 2.874, 5.438], [5.92, 5.575, 3.721], [1.409, 1.035, 1.076], [8.251, 4.722, 0.493], [5.528, 2.695, 2.376], [6.633, 0.861, 4.156], [7.977, 7.462, 2.603], [9.306, 10.526, 7.01], [0.34, 8.399, 6.076], [6.383, 1.685, 7.081], [2.234, 3.388, 7.958], [7.63, 0.713, 9.051], [7.215, 3.783, 5.619]], "N": [[4.694, 1.869, 0.961], [9.179, 4.342, 9.581], [7.914, 8.73, 1.32], [3.634, 7.476, 6.157], [3.296, 2.355, 9.081], [4.834, 1.237, 3.521], [4.12, 4.538, 10.363], [6.756, 5.722, 10.494], [3.224, 4.9, 7.288], [1.254, 0.6, 10.024], [0.987, 7.032, 7.144]], "O": [[7.632, 0.275, 7.28], [3.629, 7.715, 3.326], [1.479, 8.424, 4.76], [4.771, 0.878, 6.481], [10.099, 1.218, 6.036], [5.447, 4.519, 2.299], [9.381, 2.829, 3.828], [0.787, 3.484, 5.673], [7.532, 2.497, 8.432], [4.842, 5.404, 5.049], [1.598, 3.975, 3.103], [7.754, 7.565, 9.056], [2.023, 5.65, 5.018], [7.177, 9.968, 4.643], [2.014, 0.947, 5.031], [7.086, 2.076, 2.912], [0.182, 2.096, 1.809], [5.76, 0.801, 8.705], [9.171, 8.914, 6.201], [1.054, 4.18, 8.865], [0.091, 6.473, 9.739], [0.637, 8.824, 9.177], [1.571, 1.669, 7.503], [7.718, 0.403, 0.023], [0.378, 4.618, 0.78], [7.338, 4.866, 4.342], [2.655, 6.966, 9.204], [5.64, 3.5, 6.627], [4.59, 7.13, 0.958], [5.279, 9.122, 7.674], [2.275, 2.778, 0.842], [6.563, 7.735, 6.003], [3.307, 3.325, 5.163], [9.534, 0.045, 8.778], [7.107, 2.001, 5.45], [7.328, 5.13, 7.829], [8.47, 3.254, 1.312], [3.898, 9.726, 4.88], [8.532, 7.67, 4.19], [8.6, 6.233, 1.426], [10.132, 10.029, 0.574], [8.84, 0.554, 2.38], [0.598, 10.022, 6.796], [4.937, 9.657, 1.924], [8.816, 3.715, 6.597], [3.204, 10.417, 8.333], [2.648, 0.249, 1.974], [6.148, 7.211, 2.961], [5.301, 6.605, 8.177]], "Si": [[1.892, 4.082, 4.672], [1.132, 7.333, 8.83], [4.245, 0.49, 2.01], [8.562, 10.258, 1.101], [1.039, 3.476, 1.68], [3.74, 2.904, 10.626], [7.781, 8.602, 5.256], [1.0, 0.782, 6.214], [2.388, 6.317, 6.469], [2.364, 0.992, 8.877], [8.344, 3.898, 8.218], [8.724, 2.209, 2.495], [6.817, 6.256, 8.871], [0.028, 10.177, 9.772], [5.162, 7.75, 6.861], [4.336, 4.282, 6.045], [3.094, 8.373, 4.726], [0.05, 4.863, 9.876], [4.791, 8.053, 2.245], [4.728, 10.596, 7.845]]}}, "structure_relaxed_by_dft": {"cubic_cell_side_angstrom": 10.687, "positions_angstrom": {"Al": [[7.903, 7.377, 0.117], [3.764, 5.681, 8.977], [3.755, 0.743, 4.93], [5.181, 5.486, 0.763], [9.874, 2.876, 5.438], [5.928, 5.57, 3.715], [1.395, 1.011, 1.079], [8.245, 4.715, 0.493], [5.527, 2.691, 2.375], [6.629, 0.866, 4.162], [7.998, 7.45, 2.605], [9.297, 10.527, 7.009], [0.328, 8.392, 6.071], [6.373, 1.69, 7.078], [2.227, 3.384, 7.949], [7.619, 0.724, 9.048], [7.209, 3.791, 5.623]], "N": [[4.692, 1.872, 0.961], [9.175, 4.34, 9.578], [7.915, 8.72, 1.323], [3.629, 7.466, 6.151], [3.294, 2.355, 9.07], [4.836, 1.24, 3.52], [4.116, 4.541, 10.354], [6.757, 5.713, 10.481], [3.221, 4.897, 7.286], [1.258, 0.596, 10.014], [0.971, 7.025, 7.14]], "O": [[7.623, 0.284, 7.276], [3.639, 7.715, 3.325], [1.471, 8.405, 4.757], [4.767, 0.884, 6.472], [10.086, 1.223, 6.037], [5.446, 4.515, 2.301], [9.384, 2.827, 3.828], [0.791, 3.475, 5.672], [7.518, 2.505, 8.429], [4.85, 5.391, 5.043], [1.621, 3.952, 3.096], [7.74, 7.571, 9.051], [2.016, 5.642, 5.014], [7.17, 9.96, 4.633], [2.01, 0.953, 5.015], [7.084, 2.086, 2.917], [0.179, 2.085, 1.81], [5.751, 0.8, 8.703], [9.16, 8.913, 6.207], [1.058, 4.184, 8.857], [0.092, 6.47, 9.747], [0.612, 8.82, 9.165], [1.57, 1.669, 7.49], [7.718, 0.411, 0.027], [0.387, 4.609, 0.782], [7.35, 4.872, 4.343], [2.649, 6.971, 9.184], [5.635, 3.496, 6.637], [4.603, 7.127, 0.954], [5.282, 9.117, 7.667], [2.274, 2.76, 0.826], [6.559, 7.722, 6.0], [3.315, 3.318, 5.161], [9.524, 0.055, 8.773], [7.102, 2.011, 5.449], [7.326, 5.135, 7.813], [8.479, 3.248, 1.307], [3.887, 9.724, 4.892], [8.542, 7.663, 4.197], [8.59, 6.221, 1.425], [10.131, 10.048, 0.584], [8.832, 0.548, 2.393], [0.596, 10.017, 6.787], [4.94, 9.655, 1.927], [8.814, 3.713, 6.595], [3.197, 10.406, 8.313], [2.646, 0.246, 1.979], [6.158, 7.205, 2.961], [5.288, 6.6, 8.175]], "Si": [[1.897, 4.072, 4.668], [1.118, 7.331, 8.824], [4.245, 0.496, 2.01], [8.555, 10.249, 1.107], [1.049, 3.461, 1.673], [3.746, 2.906, 10.611], [7.775, 8.595, 5.259], [0.997, 0.783, 6.201], [2.375, 6.314, 6.467], [2.365, 0.991, 8.865], [8.341, 3.901, 8.214], [8.721, 2.205, 2.497], [6.809, 6.254, 8.863], [0.024, 10.177, 9.767], [5.153, 7.743, 6.857], [4.333, 4.283, 6.051], [3.089, 8.367, 4.723], [0.051, 4.858, 9.874], [4.803, 8.05, 2.243], [4.724, 10.59, 7.835]]}}, "run_times": ["melt and quench on the learned potential PET-MAD-S 1.6 (with VASP's single points, to correct its pressure), 6 runs (97 to 102 atoms): 6,521 to 7,979 s each on 4 vCPUs (AMD EPYC).", "r²SCAN+rVV10 relaxation in VASP, 6 runs (97 to 102 atoms): 203 to 637 s each on 16 vCPUs (AMD EPYC, Intel Xeon).", "r²SCAN response to a field in VASP, 4 runs (97 to 102 atoms): 725 to 1,443 s each on 16 vCPUs (AMD EPYC).", "r²SCAN+rVV10 force constants in VASP, 4 runs (97 to 102 atoms): 359 to 682 s each on 16 vCPUs (AMD EPYC).", "r²SCAN+rVV10 elastic constants in VASP, 6 runs (97 to 102 atoms): 647 to 1,624 s each on 16 vCPUs (AMD EPYC).", "HSE06 levels in VASP, 4 runs (97 to 102 atoms): 101 to 143 s each on 16 vCPUs (AMD EPYC).", "r²SCAN optical spectrum in VASP, 4 runs (97 to 102 atoms): 434 to 739 s each on 16 vCPUs (AMD EPYC, Intel Xeon)."]}